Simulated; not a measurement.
{"formula": "Hf5ZrRu6", "space_group": "Cmmm", "property": "optical response and colour of a metal", "method": {"name": "r²SCAN", "program": "dft", "known_error": "In our tests on 21 metals, its reflectance near 633 nm missed the measured one by 4 percentage points in the median, but by 19 to 28 in copper, TiN and AuAl₂, and in an earlier test by 38 in VN."}, "notes": ["The spectrum is that of independent particles, without local fields or spin–orbit coupling. The free electrons' damping isn't calculated, but taken as 0.1 eV. The transitions between bands are smeared by 0.1 eV, and their lifetimes, which would smooth peaks and dips, are left out.", "A reflectance is a flat surface's at normal incidence, and the colour is that of its mirror reflection in daylight. They and ε are means over polarisations. The film is free-standing and has that mean ε, and the sunlight is AM1.5G. The sphere is far smaller than the wavelength, and a value for a range is a mean over photon energy. The dip is the lowest clear local minimum from 390 to 750 nm, and its place is only rough.", "The lowest plasmon is taken as the first energy at which ε₁ rises through zero with an ε₂ under 2, or under 5 if that zero is sharp. The strongest peak of energy loss can lie far higher. Over 8 eV ε₁ often grazes zero, so the plasmon can be many eV wide, and another zero could have counted. Its energy hasn't been tested against measurement."], "structure": {"cell": {"a": 4.575, "b": 13.727, "c": 6.468}, "sites": [["Hf", "2a", 0, 0, 0], ["Hf", "4i", 0, 0.3333, 0], ["Hf", "4j", 0, 0.3328, 0.5], ["Zr", "2d", 0, 0, 0.5], ["Ru", "4l", 0, 0.5, 0.2489], ["Ru", "8n", 0, 0.1671, 0.2494]], "relaxed_in": "r²SCAN", "starting_structure": "a calculated one from the Alexandria database"}, "values": {"unscreened_plasma_energy_of_free_electrons_eV": 4.17, "least_unscreened_plasma_energy_over_polarisations_eV": 4.07, "polarisation_of_plasmon_and_onset": "none, as they are those of the mean ε", "lowest_plasmon_eV": 12.75, "interband_onset_eV": null, "reflectance_percent": {"450 nm": 46, "550 nm": 50, "633 nm": 53, "650 nm": 54}, "permittivity_at_633_nm": {"ε1": 7.2, "ε2": 24}, "dip_in_reflectance": {"wavelength_nm": 440, "reflectance_percent": 46}, "interband_ε2": {"0.5 eV": 22, "0.75 eV": 36, "1 eV": 26, "1.25 eV": 23, "1.5 eV": 21, "2 eV": 23, "3 eV": 18, "5 eV": 16}, "colour_CIELAB": {"L*": 76, "a*": 1, "b*": 4, "C*": 4}, "sunlight_absorbed_by_an_opaque_piece_percent": 47, "daylight_through_a_10_nm_film_percent": 22, "width_of_hyperbolic_range_eV": 0.0, "absorption_of_a_small_sphere_in_water_um2_per_um3": {"400 to 700 nm": 11, "700 to 1350 nm": 4.7}, "mean_interband_ε2_from_800_to_2500_nm": 26}, "ground_state": {"method": "r²SCAN", "program": "dft", "energy_above_hull_meV_per_atom": 0, "magnetic_order": "none"}, "notes_on_the_results": {"notes": ["The free electrons' plasma energy is 4.17 eV (4.2 along a, 4.1 along b and 4.2 along c). The mean ε₁ first rises through zero at 0.89 eV, but with an ε₂ of 31 that is too damped to count as a plasmon. The lowest zero that is sharp, or has little loss, is the plasmon at 12.75 eV.", "Up to 8 eV, the mean ε₂ of the transitions between bands has local peaks of 37 at 0.7 eV, 26 at 1.8 eV, 22 at 4.0 eV and 14 at 6.4 eV. It is already over 1 at 0.3 eV, the lowest energy that is looked at, so no onset is given. A clear window, in which it stays under 1 just above the plasmon, is looked for only where the plasmon lies under 5 eV.", "The absorption of a small sphere of it in water has no strong, clear peak between 0.5 and 5 eV, but rises to 33 μm² per μm³ by 5 eV. The sphere's plasmon needs ε₁ near −3.5 and a small ε₂."]}, "run_times": {"this_property": ["r²SCAN single point with independent-particle optics (12 atoms, 320 k-points, 80-point k-mesh for the optics, 242 bands, k·p interpolation between the k-points): 4.5 min on 4 vCPUs (Intel Xeon)."]}}